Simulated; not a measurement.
{"formula": "Fr3PaF8", "space_group": "I4/mmm", "property": "refractive index and optical absorption", "method": {"name": "r²SCAN with spin–orbit coupling, by independent particles, with the shift that would give HSE06's gap without the coupling, and without excitons, local fields or phonons", "program": "dft", "known_error": "In our tests it missed 15 measured gaps of compounds of Tl, Pb or Bi by 0.4 eV on average, mostly too low, and eight refractive indices were 4% too high."}, "notes": ["Each transition is smeared by 0.1 eV, which limits how well an onset is placed.", "r²SCAN misplaces the f levels of Pa, so the transitions from or to them are unreliable.", "The remaining notes are on the crystal's structure and ground state.", "Nearly all the compounds of Fr from which the hull is built are copies of like elements' compounds, so a missing competing phase is likelier than usual.", "Few compounds of Pa have been made, so a missing competing phase is likelier than usual.", "Where empty 5f levels set the gap, that in r²SCAN can be far narrower than a hybrid functional's, and we haven't tested it against measurement.", "With spin–orbit coupling a gap in r²SCAN is usually too narrow, so it needn't be nearer the real one than the gap without."], "structure": {"cell": {"a": 6.604, "c": 12.934}, "sites": [["Fr", "2a", 0, 0, 0], ["Fr", "4d", 0, 0.5, 0.25], ["Pa", "2b", 0, 0, 0.5], ["F", "16m", 0.1939, 0.1939, 0.4009]], "relaxed_in": "r²SCAN", "starting_structure": "a guess, made by putting other elements into another crystal's structure, with its cell estimated from like compounds, by learned potentials and a fit to DFT's volumes"}, "values": {"refractive_index_at_long_wavelengths": 1.54, "electronic_permittivity": 2.38, "refractive_index_at_589_nm": 1.55, "birefringence_at_long_wavelengths": 0.001, "birefringence_at_589_nm": 0.001, "abbe_number": 63, "onset_of_direct_absorption_at_1_per_μm_eV": 6.43, "onset_above_band_gap_eV": 0.02, "onset_of_direct_absorption_at_10_per_μm_eV": 6.61, "direct_absorption_at_589_nm_per_μm": 0, "efficiency_of_an_ideal_solar_cell_0.5_μm_thick_by_direct_absorption_percent": 0.0}, "ground_state": {"method": "r²SCAN", "program": "dft", "energy_above_hull_meV_per_atom": 0, "magnetic_order": "none"}, "notes_on_the_results": {"notes": ["Every transition is moved up by 1.65 eV, which without the coupling would make the least direct gap 6.73 eV, as in HSE06. The coupling narrows r²SCAN's least direct gap by 0.30 eV, to 4.78 eV, which the shift makes 6.43 eV. It narrows r²SCAN's band gap by 0.30 eV, and the same change turns the 6.71 eV in HSE06 into 6.41 eV.", "Up to 13 eV, the mean ε₂, smoothed by 0.1 eV, has peaks of 1.0 at 6.9 eV, 1.1 at 7.6 eV, 1.0 at 9.1 eV and 2.9 at 12.4 eV.", "Without the coupling, by the same functional and shift, absorption would reach 1 per μm at 6.73 eV, which is 0.02 eV above its band gap of 6.71 eV; the index at 589 nm would be 1.55; the Abbe number would be 64.6; a film's efficiency would be 0.0%."]}, "run_times": {"this_property": ["r²SCAN single point (12 atoms, 32 k-points): 9 s on 4 vCPUs (Intel Xeon).", "HSE06 single point with band energies (12 atoms, 16 k-points, bands at 4 k-points): 1.9 min on 16 vCPUs (AMD EPYC).", "r²SCAN+SOC single point with band energies (12 atoms, 32 k-points, with a search for the band edges over many further k-points): 2.3 min on 16 vCPUs (Intel Xeon).", "r²SCAN+SOC single point with independent-particle optics (12 atoms, 75 k-points, 4,800-point k-mesh for the optics, 130 empty bands): 25 min on 32 vCPUs (Intel Xeon).", "r²SCAN single point with independent-particle optics (12 atoms, 75 k-points, 4,800-point k-mesh for the optics, 65 empty bands): 2.2 min on 16 vCPUs (AMD EPYC).", "r²SCAN single point with independent-particle optics (12 atoms, 75 k-points, 65 empty bands, k·p interpolation between the k-points): 75 s on 4 vCPUs (AMD EPYC).", "Together these used 15 vCPU-hours."]}}